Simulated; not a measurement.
{"formula": "Sr2Ir4GeAs3", "space_group": "P-4m2", "property": "Bader charges", "method": {"name": "r²SCAN, with Bader's analysis of the density", "program": "our DFT code", "known_error": "In our tests on over 100 crystals, our DFT code's and VASP's mean charges of an element differed by 0.01 e in the median, and by about 0.3 e at most, in perchlorates, where our DFT code's match a calculation with all the electrons."}, "notes": ["Sites are numbered by element in the order of the structure's list, and are given only where an element's atoms differ by 0.05 e or more.", "A Bader charge is not an oxidation state: in a salt it's usually smaller, and in an alloy it also counts how the atoms share the space.", "Our own script averages the atoms' charges, and gives any maximum of the density on a bond between two like atoms of a non-metal or metalloid to those atoms.", "Electrons between the atoms, as in an electride, count as an atom's unless the density has a maximum there.", "The values leave out spin–orbit coupling."], "structure": {"cell": {"a": 4.273, "c": 10.215}, "sites": [["Sr", "2g", 0, 0.5, 0.2554], ["Ir", "1a", 0, 0, 0], ["Ir", "1b", 0.5, 0.5, 0], ["Ir", "2g", 0, 0.5, 0.6227], ["Ge", "1c", 0.5, 0.5, 0.5], ["As", "1d", 0, 0, 0.5], ["As", "2g", 0, 0.5, 0.8649]], "relaxed_in": "r²SCAN", "starting_structure": "a calculated one from the Alexandria database"}, "values": {"mean_charges_e": {"Sr": 1.39, "Ir": -0.75, "Ge": 0.4, "As": -0.06}, "charges_of_unlike_sites_e": {"Ir1": -0.51, "Ir2": -0.52, "Ir3": -0.99}, "mean_basin_volumes_Å3": {"Sr": 16.7, "Ir": 21.7, "Ge": 14.7, "As": 17.2}}, "ground_state": {"method": "r²SCAN", "program": "our DFT code", "energy_above_hull_meV_per_atom": 69, "magnetic_order": "none"}, "run_times": {"this_property": ["Our DFT code, r²SCAN single point with Bader charges (10 atoms, 486 k-points): 52 s on 4 vCPUs (AMD EPYC)."]}}